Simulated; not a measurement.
{"formula": "Sr6PtAu5", "space_group": "Cmmm", "property": "plasma frequency and Fermi velocity", "method": {"name": "r²SCAN", "program": "The DFT code and BoltzTraP2 26.3.1", "known_error": "In our tests on 28 metals, its plasma frequencies missed the measured ones by 13% in the median and were mostly too high, most of all in the magnets Fe and FeSn, at 1.7 and 2.6 times the measured."}, "notes": ["BoltzTraP2 interpolated the bands from 14034 irreducible k-points. The sums over the Fermi surface are at 300 K, without spin–orbit coupling. The plasma frequency is Drude's, unscreened. All electrons are taken to have one mean free path λ, which isn't calculated. Correlations that make electrons heavier are left out."], "structure": {"cell": {"a": 5.339, "b": 16.015, "c": 7.582}, "sites": [["Sr", "4k", 0, 0, 0.2426], ["Sr", "8n", 0, 0.3367, 0.2471], ["Pt", "2b", 0.5, 0, 0], ["Au", "2c", 0.5, 0, 0.5], ["Au", "4i", 0, 0.1697, 0], ["Au", "4j", 0, 0.1672, 0.5]], "relaxed_in": "r²SCAN", "starting_structure": "a calculated one from the Alexandria database"}, "values": {"plasma_frequency_eV": 5.39, "rms_fermi_velocity_1e5_m_per_s": 6.88, "resistivity_times_mean_free_path_1e-16_ohm_m2": 12.4, "lowest_plasma_frequency_eV": 5.3, "highest_plasma_frequency_eV": 5.51, "resistivity_times_mean_free_path_along_best_axis_1e-16_ohm_m2": 11.9, "resistivity_times_mean_free_path_along_worst_axis_1e-16_ohm_m2": 12.9}, "ground_state": {"method": "r²SCAN", "program": "dft", "energy_above_hull_meV_per_atom": 65, "magnetic_order": "none"}, "notes_on_the_results": {"notes": ["The plasma frequency is 5.51 eV along c, 5.35 along a and 5.30 along b, with a root mean square of 5.39. On their own k-mesh, these sums have 0.63 states per eV and atom at the Fermi level.", "The resistivity times λ is 11.9 × 10⁻¹⁶ Ω m² along c, 12.5 along a and 12.9 along b, with a harmonic mean of 12.4."]}, "run_times": {"this_property": ["r²SCAN single point with band energies, 33 runs (12 atoms, 144 k-points): from 13 s (bands at 50 k-points) to 52 s (bands at 936 k-points) on 16 vCPUs, summing to 20 min.", "BoltzTraP2, band interpolation and Boltzmann transport, 5 runs (12 atoms, 7 bands): from 6 s (50 irreducible k-points) to 22 s (1,881 irreducible k-points) on 4 vCPUs (Intel Xeon), summing to 53 s.", "BoltzTraP2, band interpolation and Boltzmann transport, 2 runs (12 atoms, 7 bands): 2.0 min (5,213 irreducible k-points) and 12 min (14,034 irreducible k-points) on 32 vCPUs (AMD EPYC).", "Together these used 13 vCPU-hours."]}}